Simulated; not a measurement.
{"formula": "La6Ge2Si", "space_group": "Immm", "property": "electric field gradients and quadrupole couplings", "method": {"name": "r²SCAN", "program": "dft", "known_error": "In our tests on 74 crystals, 83 quadrupole couplings of various elements lay typically 10% from the measured ones, and within 25% four times in five, though small ones can be far off."}, "notes": ["The gradients are for atoms at rest. Vzz is the tensor's principal value of largest size. A coupling is the size of eQVzz/h, for the isotope's tabulated quadrupole moment Q (Stone, IAEA, INDC(NDS)-0833, 2021). A site's number counts its element's sites in the structure's order."], "caution": "Some of these results are doubtful; see the notes after them.", "structure": {"cell": {"a": 9.859, "b": 10.417, "c": 10.519}, "sites": [["La", "8l", 0, 0.3057, 0.2539], ["La", "8m", 0.2184, 0, 0.1724], ["La", "8n", 0.2602, 0.3246, 0], ["Ge", "4g", 0, 0.1294, 0], ["Ge", "4i", 0, 0, 0.382], ["Si", "2b", 0, 0.5, 0.5], ["Si", "2d", 0.5, 0, 0.5]], "relaxed_in": "r²SCAN", "starting_structure": "a calculated one from the Alexandria database"}, "values": {"sites": {"La1": {"Vzz_1e21_V_per_m2": 16.3, "asymmetry": 0.58, "Vzz_axis": "along a", "isotope": "139La", "quadrupole_coupling_size_MHz": 81.2, "highest_NQR_line_MHz": 16.8}, "La2": {"Vzz_1e21_V_per_m2": -9.8, "asymmetry": 0.45, "Vzz_axis": "towards a neighbouring Ge", "isotope": "139La", "quadrupole_coupling_size_MHz": 48.8, "highest_NQR_line_MHz": 10.2}, "La3": {"Vzz_1e21_V_per_m2": -10.8, "asymmetry": 0.53, "Vzz_axis": "towards a neighbouring Ge", "isotope": "139La", "quadrupole_coupling_size_MHz": 53.9, "highest_NQR_line_MHz": 11.2}, "Ge1": {"Vzz_1e21_V_per_m2": 11.7, "asymmetry": 0.01, "isotope": "73Ge", "quadrupole_coupling_size_MHz": 55.5, "highest_NQR_line_MHz": 9.25}, "Ge2": {"Vzz_1e21_V_per_m2": -5.9, "asymmetry": 0.93, "isotope": "73Ge", "quadrupole_coupling_size_MHz": 28.0, "highest_NQR_line_MHz": 4.32}, "Si1": {"Vzz_1e21_V_per_m2": 3.05, "asymmetry": 0.8}, "Si2": {"Vzz_1e21_V_per_m2": 2.49, "asymmetry": 0.33}}}, "ground_state": {"method": "r²SCAN", "program": "dft", "energy_above_hull_meV_per_atom": 96, "magnetic_order": "none"}, "notes_on_the_results": {"notes": ["At Ge1, Ge2, Si1 and Si2, a coarser mesh of k-points may change the gradient by up to a quarter, or by 0.04 × 10²¹ V/m² where it is small.", "Where the asymmetry is near 1, Vzz's sign and axis say little."]}, "run_times": {"this_property": ["r²SCAN single point with electric field gradients, 2 runs (18 atoms): 18 s (192 k-points) and 23 s (7×7×7 k-mesh) on 16 vCPUs (AMD EPYC)."]}}